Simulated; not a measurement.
{"material": "amorphous Al₅₀Nb₅₀ oxide", "nominal_atomic_percent": {"Al": 16.67, "Nb": 16.67, "O": 66.67}, "how_its_cells_were_made": "The learned potential PET-MAD-S 1.6 cooled 6 melts of about 102 atoms (starting temperature 3200 to 3800 K) at 71 to 83 K/ps, with its pressure corrected to DFT's, to 45% of their starting temperature, and then to 300 K in a few ps. VASP, in r²SCAN+rVV10 without spin, then relaxed each glass's atoms and volume at 0 K. Springs kept the hot anions from pairing. So fast a quench leaves more disorder than a real glass has, and the composition may really crystallise or unmix.", "cell": "Number 1 of 6. One cell's values scatter about the glass's.", "atoms_in_the_cell": {"Al": 17, "Nb": 17, "O": 68}, "structure": {"method": "A learned potential's quench, last relaxed in r²SCAN+rVV10 by our DFT code.", "cubic_cell_side_angstrom": 11.129, "positions_angstrom": {"Al": [[4.22, 6.6, 5.74], [7.69, 0.92, 9.46], [4.67, 10.81, 9.6], [5.46, 1.64, 7.34], [7.8, 5.03, 1.26], [5.91, 5.0, 3.77], [8.2, 7.14, 3.52], [1.18, 2.55, 0.62], [0.96, 10.48, 1.44], [4.06, 3.56, 5.46], [5.37, 6.87, 0.19], [7.9, 1.13, 6.27], [1.42, 8.33, 10.75], [10.4, 11.06, 5.64], [3.68, 9.27, 7.13], [6.12, 1.78, 4.22], [9.74, 3.29, 10.38]], "Nb": [[1.43, 1.71, 3.83], [11.12, 2.5, 7.3], [2.66, 4.77, 3.02], [6.74, 9.62, 5.31], [3.26, 6.52, 8.61], [3.18, 2.97, 8.81], [9.04, 2.72, 3.2], [1.28, 8.57, 5.67], [10.69, 5.55, 5.05], [8.73, 10.47, 2.49], [9.79, 7.77, 0.88], [7.52, 8.94, 9.42], [10.62, 0.1, 9.94], [7.08, 6.19, 6.92], [3.32, 8.22, 2.71], [6.52, 4.02, 9.93], [5.44, 10.92, 1.77]], "O": [[7.4, 7.9, 7.86], [0.95, 4.92, 4.0], [2.96, 2.62, 4.49], [6.33, 8.1, 10.51], [6.69, 2.22, 10.24], [0.7, 1.01, 5.4], [8.98, 1.04, 1.94], [5.65, 3.42, 4.59], [4.35, 1.16, 8.64], [0.34, 9.61, 10.2], [7.13, 10.43, 1.13], [3.94, 9.48, 8.8], [10.94, 2.34, 3.16], [8.98, 8.15, 10.37], [7.89, 1.86, 4.56], [2.39, 9.99, 6.23], [4.51, 4.83, 2.73], [10.91, 3.49, 0.46], [8.45, 8.41, 2.32], [8.35, 4.31, 10.71], [2.95, 7.62, 6.73], [6.29, 5.37, 0.32], [8.68, 5.8, 6.28], [7.8, 3.44, 2.05], [5.95, 5.88, 5.34], [4.49, 11.09, 0.19], [9.65, 1.29, 6.54], [9.85, 6.81, 3.97], [0.35, 7.26, 0.51], [2.59, 4.81, 8.39], [1.68, 0.22, 2.81], [6.87, 10.46, 3.63], [2.11, 9.17, 1.05], [4.52, 3.08, 7.05], [8.85, 10.52, 9.33], [4.65, 7.64, 1.54], [10.88, 9.48, 6.15], [4.92, 6.49, 7.45], [5.19, 9.31, 6.23], [10.4, 9.77, 1.54], [1.88, 2.49, 7.48], [1.58, 8.6, 3.84], [6.98, 4.81, 8.24], [9.16, 6.12, 1.29], [9.33, 4.23, 4.13], [10.89, 3.87, 6.14], [4.08, 7.58, 4.25], [1.88, 7.55, 9.28], [9.22, 1.59, 10.2], [7.99, 10.47, 6.36], [5.5, 1.42, 2.64], [4.16, 6.45, 10.17], [0.25, 0.7, 8.46], [9.57, 10.72, 4.12], [6.45, 10.65, 9.37], [5.9, 0.91, 5.76], [10.43, 3.37, 8.73], [0.64, 0.79, 0.39], [4.68, 3.86, 9.69], [2.27, 2.6, 10.34], [2.09, 3.15, 2.06], [7.17, 5.85, 2.88], [3.39, 5.13, 5.12], [4.23, 9.92, 2.83], [7.2, 1.64, 7.81], [2.39, 6.39, 2.25], [7.44, 7.95, 4.93], [0.54, 6.78, 6.08]]}}, "density": {"method": "The volume that VASP's r²SCAN+rVV10 gave after the learned potential's quench.", "known_error": "It was 4% from the measured density (root mean square) in 45 oxide glasses and dense films.", "g_per_cm3": 3.77}, "thermal_conductivity": {"method": "Calculated by the harmonic theory of Allen and Feldman, in r²SCAN+rVV10 without spin, by our plane-wave PAW DFT code. That relaxed the cell's atoms again at its volume, to 0.003 eV/Å, and found its force constants by perturbation theory, at 500 eV and Γ. They were interpolated to 4×4×4 wavevectors, with the long-ranged forces of the Born charges. A mode's diffusivity sums its couplings to the others by the heat flux, and we gave that sum's delta function a Gaussian's standard deviation of 1.2 meV, which is four spacings of the lower half of the modes. The modes have Bose–Einstein statistics, and the structure is frozen at every temperature. Anharmonicity, the long free paths of sound waves, any electrons' heat and a film's interfaces are left out.", "known_error": "It usually reads low, and it failed its check on films. For about 55 bulk oxide glasses at room temperature, it gave a median 0.8 of the measured value, and 0.65 to 1.1 for eight in ten. About a quarter of those were measured as diffusivities, which we multiplied by our own heat capacities. For 19 oxide and nitride films the median was 0.8 too, but that range was 0.5 to 1.6, and it predicted the changes between one laboratory's films no better than assuming none. In–Zn and In–Ga–Zn oxides read 0.45 to 0.75, and no oxide of Hf or Zr could be checked. Other temperatures are nearly unchecked, and the cold values can be much lower still, as Si₃N₄'s was at 100 K.", "at_300_k_w_per_m_k": 0.854, "along_x_y_and_z_at_300_k_w_per_m_k": [0.871, 0.842, 0.851], "by_temperature_w_per_m_k": {"100 K": 0.435, "150 K": 0.601, "200 K": 0.714, "250 K": 0.795, "300 K": 0.854, "400 K": 0.933, "500 K": 0.979, "600 K": 1.01}}, "dielectric_response": {"method": "Perturbation theory in r²SCAN+rVV10 by our DFT code, on a shifted 2×2×2 mesh, with the ions' part from the harmonic modes at Γ. One soft mode can dominate that part in a cell.", "known_error": "These weren't themselves checked against measurements. In 356 oxide cells both constants were a median 2% above those of a method in VASP, whose static constant erred by about 25% against measured oxides. That one was 1.6 to 1.8 times too high for five of nine films with much La or Zr, and only 0.4 to 0.6 of the four highest measured constants, those of Nb₂O₅, SrTa₂O₆, LaLuO₃ and a bismuth borate.", "electronic_dielectric_constant": 3.6, "static_dielectric_constant": 12.2, "mean_born_charges_e": {"Al": 3.1, "Nb": 5.5, "O": -2.15}}, "run_times": ["r²SCAN+rVV10 relaxation, perturbation theory with a field and Allen–Feldman sums in our DFT code (102 atoms): 446 s on 16 vCPUs (AMD EPYC)."]}